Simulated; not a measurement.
{"formula": "RaFeIO6", "space_group": "P312", "property": "relaxed structure and formation energy", "method": {"name": "r²SCAN", "program": "our DFT code", "known_error": "On oxides and halides in our tests, it missed measured formation enthalpies by 0.07 eV per atom and volumes by 1% on average."}, "notes": ["DFT took every step of the relaxation. No distortion of lower symmetry was looked for, except any that an order of spins or orbitals brings, so the crystal may be unstable against one.", "The values with spin–orbit coupling rest on a further run, with no atom moved and the spins started along c. All the others leave it out. In our tests on six compounds, our DFT code and VASP differed by 0.01 eV per atom on average in the coupling's effect on the formation energy.", "The hull is built from a list of measured and predicted phases of these elements, in the same method. Most of those were relaxed by a learned potential and then loosely by DFT, which in a few left the potential's cell as it was.", "In our tests the cohesive energies of 22 transition metals missed by 0.4 eV per atom on average, and a compound carries its elements' errors in proportion.", "Our list of phases has no other structure of this formula, so none was compared.", "Nearly all the compounds of Ra from which the hull is built are copies of like elements' compounds, so a missing competing phase is likelier than usual.", "Radium has no stable isotope, so this crystal is radioactive.", "Its gap is called direct or indirect in the zone of the magnetic cell, which is twice as large as the crystal's primitive cell and folds its bands.", "r²SCAN can choose the wrong magnetic order, or give one to a crystal that really has none."], "caution": "Some of these results are doubtful; see the notes after them.", "structure": {"cell": {"a": 5.255, "c": 5.933}, "sites": [["Ra", "1a", 0, 0, 0], ["Fe", "1d", "1/3", "2/3", 0.5], ["I", "1f", "2/3", "1/3", 0.5], ["O", "6l", 0.3973, 0.0198, 0.6834]], "relaxed_in": "r²SCAN", "before_relaxation": {"source": "a guess, made by putting other elements into another crystal's structure, with its cell estimated from like compounds, by learned potentials and a fit to DFT's volumes", "space_group": "P312", "cell": {"a": 5.17, "c": 5.868}, "sites": [["Ra", "1a", 0, 0, 0], ["Fe", "1d", "1/3", "2/3", 0.5], ["I", "1f", "2/3", "1/3", 0.5], ["O", "6l", 0.3889, 0.0113, 0.6851]]}}, "values": {"formation_energy_eV_per_atom": -1.446, "energy_above_hull_meV_per_atom": 0, "cohesive_energy_eV_per_atom": 4.16, "band_gap_eV": 1.49, "gap_is_direct": false, "least_direct_gap_eV": 1.5, "density_g_per_cm3": 5.91, "volume_Å3_per_atom": 15.76, "magnetic_order": "antiferromagnetic", "kind_of_order_is_decided_in_this_method": true, "net_moment_μB_per_formula_unit": 0.0, "formation_energy_with_spin_orbit_eV_per_atom": -1.435, "band_gap_with_spin_orbit_eV": 1.47, "dimensions_of_bonding": 3, "is_polar": false, "nearest_neighbours_Å": {"I–O": 1.89, "Fe–O": 2.03, "Ra–O": 2.77}, "neighbours": {"Ra": "6 O at 2.77 Å [RaO₆ octahedron, angles 79 to 103°; 6 more O at 3.73 Å]", "Fe": "6 O at 2.03 Å [FeO₆ octahedron, angles 75 to 99°]", "I": "6 O at 1.89 Å [IO₆ octahedron, angles 82 to 99°]", "O": "1 I at 1.89 Å, 1 Fe at 2.03 Å (I–O–Fe 101°) and 1 Ra at 2.77 Å"}, "lowest_mixture_of_other_formulas": [{"formula": "Ra(IO3)2", "space_group": "C2/c", "share_of_atoms": 0.375, "formation_energy_eV_per_atom": -1.111, "structure_is_by_analogy": true}, {"formula": "FeO2", "space_group": "P4_2/mnm", "share_of_atoms": 0.333, "formation_energy_eV_per_atom": -1.422, "structure_is_from": "our own calculations"}, {"formula": "Ra5I2O12", "space_group": "Pnma", "share_of_atoms": 0.264, "formation_energy_eV_per_atom": -1.982, "structure_is_by_analogy": true}, {"formula": "O2", "space_group": "C2/m", "share_of_atoms": 0.028, "formation_energy_eV_per_atom": -0.028, "structure_is_from": "the Materials Project"}], "energy_above_that_mixture_meV_per_atom": -31}, "notes_on_the_results": {"notes": ["Through its 6 O, Ra shares corners with 6 Fe and 6 I. Through its 6 O, Fe shares edges with 3 I, and corners with 6 Ra. Through its 6 O, I shares edges with 3 Fe, and corners with 6 Ra.", "The formation energy is relative to bcc Ra, ferromagnetic bcc Fe, solid I₂ and O₂ molecules.", "The relaxed crystal is itself among the listed phases, one built by analogy with a form of BaFeIO₆.", "A non-collinear magnetic order, of which none was calculated, is likely to be lower.", "Without a U, the gap in r²SCAN of a compound with moments on an open d shell can be several times too narrow."]}, "run_times": {"relaxation_and_ground_state": ["Our DFT code, r²SCAN single point, 10 runs: from 11 s (9 atoms, 81 k-points, light settings) to 83 s (9 atoms, 384 k-points, spin-polarised) on 4 vCPUs, summing to 7.3 min.", "Our DFT code, r²SCAN single point (18 atoms, 192 k-points, spin-polarised): 64 s on 16 vCPUs (Intel Xeon).", "Our DFT code, r²SCAN relaxation (9 atoms, 150 k-points, spin-polarised, 8 steps): 2.4 min on 16 vCPUs (Intel Xeon).", "Our DFT code, r²SCAN single point with band energies, 3 runs (18 atoms, 192 k-points, spin-polarised): from 75 s (bands at 17 k-points) to 2.1 min (bands at 79 k-points) on 16 vCPUs (Intel Xeon), summing to 4.7 min.", "Our DFT code, r²SCAN single point with band energies (18 atoms, 24 k-points, bands at 12 k-points, spin-polarised): 61 s on 4 vCPUs (Intel Xeon).", "Our DFT code, r²SCAN+SOC single point with band energies (18 atoms, 24 k-points, bands at 12 k-points): 98 s on 16 vCPUs (Intel Xeon).", "Together these used 3.2 vCPU-hours."]}}